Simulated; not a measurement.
{"formula": "K2SiO2(NH2)2", "space_group": "P2_1/c", "property": "refractive index and optical absorption", "method": {"name": "r²SCAN by independent particles, moved to HSE06's gap, without excitons, local fields, phonons or spin–orbit coupling", "program": "dft", "known_error": "In our tests on 54 crystals with direct gaps over 1.2 eV, it missed the refractive index measured below the gap by 3% on average, while Abbe numbers were about a quarter too high, and absorption near the edge was often only half the measured."}, "notes": ["The remaining notes are on the crystal's structure and ground state.", "The gap in r²SCAN is typically 20 to 30% too narrow, by our tests."], "values": {"refractive_index_at_long_wavelengths": 1.6, "electronic_permittivity": 2.56, "refractive_index_at_589_nm": 1.62, "birefringence_at_long_wavelengths": 0.004, "birefringence_at_589_nm": 0.006, "abbe_number": 59, "onset_of_direct_absorption_at_1_per_μm_eV": 6.28, "onset_above_band_gap_eV": 0.61, "onset_of_direct_absorption_at_10_per_μm_eV": 7.08, "direct_absorption_at_589_nm_per_μm": 0, "efficiency_of_an_ideal_solar_cell_0.5_μm_thick_by_direct_absorption_percent": 0.0}, "structure": {"cell": {"a": 6.621, "b": 9.942, "c": 7.582, "beta": 90.99}, "sites": [["K", "4e", 0.1523, 0.0647, 0.3403], ["K", "4e", 0.163, 0.6941, 0.5241], ["Si", "4e", 0.2885, 0.0768, 0.7543], ["O", "4e", 0.1016, 0.1661, 0.6816], ["O", "4e", 0.2803, 0.5792, 0.2001], ["N", "4e", 0.2857, 0.0951, 0.9863], ["N", "4e", 0.4734, 0.6384, 0.813], ["H", "4e", 0.246, 0.1878, 0.0327], ["H", "4e", 0.4124, 0.0687, 0.0552], ["H", "4e", 0.4449, 0.6219, 0.9432], ["H", "4e", 0.4483, 0.7378, 0.7872]], "relaxed_in": "r²SCAN", "starting_structure": "a calculated one from the Materials Project"}, "ground_state": {"method": "r²SCAN", "program": "dft", "energy_above_hull_meV_per_atom": 0, "magnetic_order": "none"}, "notes_on_the_results": {"notes": ["Every transition is moved up by 1.00 eV, which makes the least direct gap 5.67 eV, as in HSE06. That is also its band gap.", "The transition across r²SCAN's least direct gap, at Γ, is weak: its Kane energy 2|p|²/m is 0.01 eV, as a mean over polarisations. The first transition at that point whose mean Kane energy is 1 eV or more lies 0.56 eV higher.", "Direct absorption that is under 1 per μm, but can still matter in a thick piece, begins at the least direct gap of 5.67 eV.", "Some polarisation reaches 1 per μm at 6.23 eV, and at 6.53 eV all of them do, a spread of 0.31 eV. The first polarisation lies at 16° from a and the last at 18° from c, 88° apart.", "Up to 13 eV, the mean ε₂, smoothed, has a peak of 2.8 at 9.4 eV.", "The onsets share the error of HSE06's gap. In our tests on crystals other than halides to which it gave 4 to 6 eV, HSE06 missed 14 measured band gaps by 0.4 eV on average, nearly always too narrow, and 28 edges of absorption by as much, either way."]}, "run_times": {"this_property": ["HSE06 single point with band energies (44 atoms, 12 k-points, bands at 7 k-points): 34 s on 16 vCPUs (AMD EPYC).", "r²SCAN single point with independent-particle optics, 2 runs (44 atoms, 36 k-points): 15 s (1 k-point for the optics, 76 empty bands) and 3.2 min (115 empty bands) on 16 vCPUs (AMD EPYC).", "Together these used 65 vCPU-minutes."]}}